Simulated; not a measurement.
{"formula": "SrCoSi2", "space_group": "Cmcm", "property": "optical response and colour of a metal", "method": {"name": "r²SCAN", "program": "dft", "known_error": "In our tests on 21 metals, its reflectance near 633 nm missed the measured one by 4 percentage points in the median, but by 19 to 28 in copper, TiN and AuAl₂, and in an earlier test by 38 in VN."}, "notes": ["The spectrum is that of independent particles, without local fields or spin–orbit coupling. The free electrons' damping isn't calculated, but taken as 0.1 eV. The transitions between bands are smeared by 0.1 eV, and their lifetimes, which would smooth peaks and dips, are left out.", "A reflectance is a flat surface's at normal incidence, and the colour is that of its mirror reflection in daylight. They and ε are means over polarisations. The film is free-standing and has that mean ε, and the sunlight is AM1.5G. The sphere is far smaller than the wavelength, and a value for a range is a mean over photon energy. The dip is the lowest clear local minimum from 390 to 750 nm, and its place is only rough.", "The lowest plasmon is taken as the first energy at which ε₁ rises through zero with an ε₂ under 2, or under 5 if that zero is sharp. The strongest peak of energy loss can lie far higher. Over 8 eV ε₁ often grazes zero, so the plasmon can be many eV wide, and another zero could have counted. Its energy hasn't been tested against measurement.", "The remaining notes are on the crystal's structure and ground state.", "r²SCAN puts the magnetic metals Cr, Fe and Co too low in energy beside many of their compounds, so one that has been made can seem unstable, most of all where that element is among its competing phases."], "caution": "The crystal's structure or ground state is in some doubt; see the notes after the results.", "structure": {"cell": {"a": 3.821, "b": 11.579, "c": 6.555}, "sites": [["Sr", "4c", 0, 0.0513, 0.25], ["Co", "4c", 0, 0.7822, 0.25], ["Si", "8f", 0, 0.3161, 0.0594]], "relaxed_in": "r²SCAN", "starting_structure": "a guess, made by putting other elements into a known structure and scaling its cell"}, "values": {"unscreened_plasma_energy_of_free_electrons_eV": 3.76, "least_unscreened_plasma_energy_over_polarisations_eV": 2.84, "polarisation_of_plasmon_and_onset": "along a", "lowest_plasmon_eV": 14.78, "interband_onset_eV": null, "reflectance_percent": {"450 nm": 35, "550 nm": 37, "633 nm": 42, "650 nm": 44}, "permittivity_at_633_nm": {"ε1": -0.41, "ε2": 9.6}, "dip_in_reflectance": {"wavelength_nm": 490, "reflectance_percent": 33}, "interband_ε2": {"0.5 eV": 34, "0.75 eV": 34, "1 eV": 23, "1.25 eV": 21, "1.5 eV": 15, "2 eV": 9.3, "3 eV": 10, "5 eV": 6.8}, "plasmonic_quality_−ε1/ε2_at_633_nm": 0.04, "colour_CIELAB": {"L*": 67, "a*": 5, "b*": 3, "C*": 6}, "sunlight_absorbed_by_an_opaque_piece_percent": 50, "daylight_through_a_10_nm_film_percent": 44, "width_of_hyperbolic_range_eV": 0.0, "absorption_of_a_small_sphere_in_water_um2_per_um3": {"400 to 700 nm": 19, "700 to 1350 nm": 8.1}, "mean_interband_ε2_from_800_to_2500_nm": 26}, "ground_state": {"method": "r²SCAN", "program": "dft", "energy_above_hull_meV_per_atom": 44, "magnetic_order": "none"}, "notes_on_the_results": {"notes": ["The free electrons' plasma energy is 3.76 eV (4.7 along a, 2.8 along b and 3.5 along c). The plasmon is given for light polarised along a, where the crystal conducts best. That polarisation's ε₁ first rises through zero at 1.90 eV, but with an ε₂ of 10 that is too damped to count as a plasmon. The lowest zero that is sharp, or has little loss, is the plasmon at 14.78 eV.", "Up to 8 eV, the mean ε₂ of the transitions between bands has local peaks of 11 at 3.1 eV and 9.0 at 6.3 eV. For light polarised along a, the ε₂ of the transitions between bands is already over 1 at 0.3 eV, the lowest energy that is looked at, so no onset is given. A clear window, in which it stays under 1 just above the plasmon, is looked for only where the plasmon lies under 5 eV.", "At 633 nm, by axis, ε is 0.77 + 10i along a, −0.23 + 7.6i along b and −1.8 + 11i along c. Depending on the polarisation, it reflects 41% along a, 38% along b and 47% along c, a contrast of 9 points.", "Between 0.5 and 5 eV, a small sphere of it in water absorbs with its most prominent peak at 2.28 eV, where its cross-section for each volume is 20 μm² per μm³ and ε is 2.2 + 5.5i for the polarisation that absorbs most. By 5 eV that cross-section has risen further, to 49. The sphere's plasmon needs ε₁ near −3.5 and a small ε₂.", "From 5.39 eV to 6.91 eV, ε₁ is negative for one polarisation and positive for another, and that is the widest of several such stretches. But to count as hyperbolic it has to be larger in size than ε₂ in both, and no such range is 0.05 eV wide. Within that stretch it comes nearest at 6.08 eV, where ε is 2.1 + 8.2i along a, 1.2 + 9.2i along b and −0.77 + 7.3i along c.", "The remaining notes are on the crystal's structure and ground state.", "The crystal's relaxation moved far from the starting structure."]}, "run_times": {"this_property": ["r²SCAN single point with independent-particle optics (8 atoms, 432 k-points, 216-point k-mesh for the optics, 100 bands, k·p interpolation between the k-points): 61 s on 4 vCPUs (AMD EPYC)."]}}